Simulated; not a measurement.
{"formula": "Rh2AuBe3", "space_group": "P4/mmm", "property": "relaxed structure and formation energy", "method": {"name": "r²SCAN", "program": "dft", "known_error": "On alloys and other crystals with few anions or none in our tests, it missed measured formation enthalpies by 0.05 eV per atom and volumes by 1.5% on average. Its competing phases and elements may have used any of our builds. Put on one zero, their energies agreed within 0.13 meV per atom in nine of ten, but about one magnetic run in fifty ended in another state."}, "notes": ["A learned potential took the relaxation's first steps, and DFT finished it. No distortion of lower symmetry was looked for, except any that an order of spins or orbitals brings, so the crystal may be unstable against one.", "The values with spin–orbit coupling rest on a further run, with no atom moved. All the others leave it out.", "The hull is built from a list of measured and predicted phases of these elements, in the same method. Most of those were relaxed by a learned potential and then loosely by DFT, which in a few left the potential's cell as it was.", "In our tests the cohesive energies of 22 transition metals missed by 0.4 eV per atom on average, and a compound carries its elements' errors in proportion.", "The states at the Fermi level are averaged over about 0.1 eV.", "A label such as Be1 counts that element's sites, in the structure's order.", "The formation energy is relative to fcc Rh, fcc Au and hcp Be."], "structure": {"cell": {"a": 2.841, "c": 8.363}, "sites": [["Rh", "2g", 0, 0, 0.3362], ["Au", "1a", 0, 0, 0], ["Be", "1d", 0.5, 0.5, 0.5], ["Be", "2h", 0.5, 0.5, 0.2001]], "relaxed_in": "r²SCAN", "before_relaxation": {"source": "a calculated one from the Open Quantum Materials Database", "space_group": "P4/mmm", "cell": {"a": 2.86, "c": 8.439}, "sites": [["Rh", "2g", 0, 0, 0.3369], ["Au", "1a", 0, 0, 0], ["Be", "1d", 0.5, 0.5, 0.5], ["Be", "2h", 0.5, 0.5, 0.2]]}}, "values": {"formation_energy_eV_per_atom": -0.553, "energy_above_hull_meV_per_atom": 12, "cohesive_energy_eV_per_atom": 4.84, "band_gap_eV": 0.0, "states_at_fermi_level_per_eV_per_atom": 0.19, "unenhanced_sommerfeld_coefficient_mJ_per_K2_per_mol_of_atoms": 0.45, "density_g_per_cm3": 10.58, "volume_Å3_per_atom": 11.25, "magnetic_order": "none", "formation_energy_with_spin_orbit_eV_per_atom": -0.558, "band_gap_with_spin_orbit_eV": 0.0, "states_at_fermi_level_with_spin_orbit_per_eV_per_atom": 0.19, "dimensions_of_bonding": 3, "is_polar": false, "nearest_neighbours_Å": {"Rh–Be": 2.31, "Au–Be": 2.61}, "neighbours": {"Rh": "8 Be (4 at 2.31 and 4 at 2.43 Å), 5 Rh (1 at 2.74 and 4 at 2.84 Å) and 1 Au at 2.81 Å", "Au": "8 Be at 2.61 Å, 2 Rh at 2.81 Å and 4 Au at 2.84 Å", "Be1": "8 Rh at 2.43 Å and 2 Be at 2.51 Å", "Be2": "4 Rh at 2.31 Å, 1 Be at 2.51 Å and 4 Au at 2.61 Å"}, "lowest_mixture_of_other_formulas": [{"formula": "Rh3AuBe4", "space_group": "R-3m", "share_of_atoms": 0.667, "formation_energy_eV_per_atom": -0.597, "structure_is_by_analogy": true}, {"formula": "RhAuBe2", "space_group": "P4/mmm", "share_of_atoms": 0.333, "formation_energy_eV_per_atom": -0.473, "structure_is_from": "OQMD"}], "energy_above_that_mixture_meV_per_atom": 3}, "notes_on_the_results": {"notes": ["The crystal lies 12 meV per atom above another structure of this formula, one built by analogy with a form of Mg₃Rh₂Au, in space group Cmmm. That structure has a formation energy of −0.565 eV per atom and 11.1 Å³ per atom, and is listed with 6 atoms in its primitive cell. On its own mesh of k-points, that structure's gap is zero in r²SCAN.", "The relaxed crystal is itself among the listed phases, one from OQMD.", "No lower state came from starting with parallel spins."]}, "run_times": {"relaxation_and_ground_state": ["The learned potential PET-MAD, first guess at the structure, which DFT may not use (6 atoms): 18 s on 4 vCPUs (Intel Xeon).", "r²SCAN single point, 5 runs (6 atoms): from 6 s (432 k-points, light settings) to 13 s (1,296 k-points) on 4 vCPUs (Intel Xeon), summing to 45 s.", "r²SCAN relaxation (6 atoms, 588 k-points, 6 steps): 17 s on 4 vCPUs (Intel Xeon).", "r²SCAN relaxation (6 atoms, 1,296 k-points, 5 steps): 11 s on 16 vCPUs (Intel Xeon).", "r²SCAN single point with band energies (6 atoms, 726 k-points, bands at 288 k-points): 14 s on 4 vCPUs (Intel Xeon).", "r²SCAN single point with density of states (6 atoms, 288 k-points, 2,304-point k-mesh for the density of states): 16 s on 4 vCPUs (Intel Xeon).", "r²SCAN+SOC single point with density of states (6 atoms, 288 k-points, 2,304-point k-mesh for the density of states): 16 s on 16 vCPUs (Intel Xeon).", "Together these used 15 vCPU-minutes."]}}